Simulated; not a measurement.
{"formula": "Ba2MgWO6", "space_group": "Fm-3m", "property": "relaxed structure and ground state", "method": {"name": "r²SCAN+D3", "program": "dft", "in_general": "The crystal is relaxed with density functional theory in a plane-wave PAW code, using r²SCAN+D3, with spin. That is r²SCAN, a meta-GGA functional, with the D3(BJ) correction for dispersion forces. DFT starts from a learned potential's guess (PET-MAD or PET-OMat) where that lies near the starting structure, and from the starting structure too where the guess goes far. A few collinear magnetic orders are tried wherever a moment survives, and the relaxation keeps the starting symmetry unless such an order lowers it. All this is at 0 K, for perfectly ordered crystals, without zero-point energy, spin–orbit coupling or a Hubbard U. D3 adds an attraction between pairs of atoms, whose strength goes by their elements and their numbers of neighbours. It is used with Becke–Johnson damping and without its three-body term. D4 has one, but its pair terms differ too, since they depend on charges and have other fitted numbers. In the binding between layers, chains or molecules, that difference outweighed the triples in about half of 38 crystals that we compared. For some elements the pairs' strength can change abruptly with the number of neighbours, which put steps of up to 75 meV per atom in the energies of their measured crystals as we scaled the cells. Such steps turned up with Cr, Mn, Fe, Co, Ni, Ge, Mo, Tc, Ru, Pd, In, Sn, W, Re, Tl and Pb, though seldom with some of them."}, "notes": ["The dispersion term of r²SCAN+D3 can change abruptly with an atom's number of neighbours. As we scaled measured crystals' cells, this put steps of up to 8 meV per atom in the energies of some with W. We didn't check this crystal or its elements' references for such a step. One could make its cell and energy wrong."], "values": {"volume_Å3_per_atom": 13.21, "density_g_per_cm3": 7.28, "formation_energy_eV_per_atom": -3.058, "band_gap_eV": 3.34, "least_direct_gap_eV": 3.39, "magnetic_order": "none"}, "structure": {"cell": {"a": 8.085}, "sites": [["Ba", "8c", 0.25, 0.25, 0.25], ["Mg", "4a", 0, 0, 0], ["W", "4b", 0.5, 0.5, 0.5], ["O", "24e", 0.2615, 0, 0]], "relaxed_in": "r²SCAN+D3", "starting_structure": "a measured one from the Crystallography Open Database", "before_relaxation": {"space_group": "Fm-3m", "cell": {"a": 8.108}, "sites": [["Ba", "8c", 0.25, 0.25, 0.25], ["Mg", "4a", 0, 0, 0], ["W", "4b", 0.5, 0.5, 0.5], ["O", "24e", 0.262, 0, 0]]}}, "measured": ["Measured at an unlisted temperature: a = 8.108 Å (Day et al., Journal of Solid State Chemistry, 2011; COD 1563080). The relaxed volume is 0.8% smaller. In the measured cell, the relaxed fractional coordinates put every atom within 0.01 Å of its measured place."], "notes_on_the_results": {"notes": ["Relaxed Ba₂MgWO₆: space group Fm-3m, 10 atoms in the primitive cell, 13.21 Å³ per atom, 7.28 g/cm³", "Neighbours: Ba has 12 O at 2.86 Å [BaO₁₂ cuboctahedron]. Mg has 6 O at 2.11 Å [MgO₆ octahedron]. W has 6 O at 1.93 Å [WO₆ octahedron]. O has 1 W at 1.93 Å, 1 Mg at 2.11 Å and 4 Ba at 2.86 Å. The shortest Ba–Mg distance is 3.50 Å and Ba–W 3.50 Å.", "Formation energy: −3.058 eV per atom, from bcc Ba (space group Im-3m), hcp Mg (space group P6_3/mmc), bcc W (space group Im-3m) and O₂ molecules.", "Magnetism: no moments survive from a start with parallel spins.", "Band gap (r²SCAN+D3): 3.34 eV, indirect, from Γ to X. The least direct gap is 3.39 eV, at X."]}, "run_times": {"this_calculation": ["r²SCAN+D3 single point, 2 runs (10 atoms): 4 s (7×7×7 k-mesh) and 10 s (4×4×4 k-mesh, spin-polarised) on 4 vCPUs (AMD EPYC).", "r²SCAN+D3 relaxation (10 atoms, 4×4×4 k-mesh, 5 steps): 10 s on 4 vCPUs (AMD EPYC).", "r²SCAN+D3 single point with band energies, 3 runs (10 atoms, 4×4×4 k-mesh): from 3 s (bands at 12 k-points) to 5 s (bands at 33 k-points) on 4 vCPUs (AMD EPYC), summing to 11 s.", "s-dftd3, D3 dispersion energies at several volumes (10 atoms): 1 s on 4 vCPUs (AMD EPYC).", "Together these used 2.4 vCPU-minutes."]}}